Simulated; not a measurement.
{"material": "Pt(111) on InTaO₄(010) (wolframite structure)", "family": "metal films on oxides and halides", "design": {"metal": "Pt(111)", "substrate": "InTaO4(010)"}, "interface": "Pt(111) on InTaO₄(010) (wolframite structure)", "metal_structure": "fcc", "model": "A clean film on a clean face, at 0 K. It is strained to a common cell with at least six of its atoms to a layer, and never to a smaller one or a multiple of that, even where the two lattices match, so it usually meets the face at many different sites. The work of adhesion is the work to part them, or twice the metal's surface energy if that is less. The contact angle follows from it by the Young–Dupré equation.", "method": "r²SCAN+rVV10 with PAW at 450 eV, in the DFT code. The learned potential PET-MAD searched for the face's reconstruction and the film's placing, and DFT relaxed the lowest that it found, with the ceramic's lower half held and the film's outer layers rigid. There is no dipole correction. Each material's crystal and surface energy, and an insulator's band edges, were calculated once beforehand, and aren't among this design's timed runs.", "check_against_measurements": {"summary": "The work of adhesion was compared with published wetting, mostly read at second hand (Harding 1970, Ogino 1973, Li 1992, Gladkikh 2015, and others). Nearly all is of liquid drops, whose works were divided by 0.78, the median ratio of the liquids' measured tensions to the calculated surface energies. On 46 pairs, changes were 0.73 J/m² off, against 0.84 for predicting none, but changes of substrate alone were no better than predicting none, and Fe, Co and Ni on silica came out about 1 J/m² too low. So the least change is supported only for a change of metal. A single contact angle, fitted to all pairs, does better, at 0.60. Pairs that reacted in the laboratory were left out, though some are allowed here, such as Ti on MgO. The angle was not scored, and the height and the barrier are unchecked. Three pairs that were found later, on Y₂O₃ and BaTiO₃, were missed by 0.4 to 0.6 J/m², and leave those figures nearly as they are. Only 16 of the listed crystals were compared, so the rest are unchecked, as are films of Sb, Bi and compounds.", "properties": {"work of adhesion": {"bar": "missed, with an error in a change of 0.73 J/m² where at most 0.45 was allowed, and 73% of signs right where 80% were needed", "least_change_taken_as_resolved": "0.8 J/m²"}}, "failed": {"a work of adhesion's change between two substrates": "an error in a change of 0.68 J/m², against a bar of 0.45 and 0.60 for predicting no change"}}, "known_limit": "The work to part is the strained film's, while the metal's surface energy is the unstrained one. The contact angle, the cap on the work of adhesion and any interface energy therefore mix the two, and may be biased where the strain changes the film's area by over 5%, as it does in this cell. The size of that bias wasn't calculated.", "warnings": ["There is no Hubbard U, and no spin unless the metal is a magnet, so electrons that pass to the oxide's cations are poorly described."], "work_of_adhesion_J_per_m2": 1.49, "work_to_part_J_per_m2": 1.49, "work_to_part_before_sides_relax_J_per_m2": 2.04, "work_to_part_by_PET_MAD_J_per_m2": 1.01, "given_back_as_sides_relax_J_per_m2": {"film": 0.09, "ceramic": 0.46}, "contact_angle_degrees": 107, "metal_surface_energy_J_per_m2": 2.1, "ceramic_surface_energy_mean_of_both_faces_J_per_m2": 1.17, "first_layer_above_highest_ceramic_atom_angstrom": 2.08, "first_layer_to_nearest_ceramic_atom": {"Pt–O": {"least_angstrom": 2.1, "mean_angstrom": 2.61, "film_atoms": 14, "film_atoms_near_the_least": 8, "near_means_within_angstrom": 0.35}, "Pt–In": {"least_angstrom": 2.68, "mean_angstrom": 3.05, "film_atoms": 14, "film_atoms_near_the_least": 8, "near_means_within_angstrom": 0.35}, "Pt–Ta": {"least_angstrom": 3.54, "mean_angstrom": 3.85, "film_atoms": 14, "film_atoms_near_the_least": 7, "near_means_within_angstrom": 0.35}}, "in_the_top_angstrom_of_a_cell_of_the_bare_face": "2 O and 1 In", "area_angstrom2": 99.6, "film_principal_strains": [0.0634, 0.0024], "angle_as_laid_between_film_shortest_in_plane_bond_and_face_shortest_repeat_degrees": 31.0, "k_mesh": [5, 2, 1], "electron_barrier_with_HSE06_edges_eV": 2.26, "ceramic_HSE06_gap_on_its_mesh_eV": 5.46, "barrier_range_over_the_middle_atoms_eV": 0.17, "barrier_definition": "The bulk's HSE06 conduction edge, lined up on the electrostatic potential at the slab's middle atoms, less the slab's r²SCAN+rVV10 Fermi level. The range is the span of those atoms' line-ups. That span is between single sites of a thin, relaxed slab, and isn't the mean's error. In 173 test designs the innermost atoms alone moved the mean by at most about 0.25 eV.", "bulk_HSE06_and_r2SCAN_edges_seconds_on_16_CPUs": 35, "crystals": ["InTaO₄ is indexed in P2/c, with a = 4.831 Å, b = 5.777 Å, c = 5.155 Å, β = 91.3°, as DFT relaxed it. It started from the Crystallography Open Database's entry 4329321, which PET-MAD relaxed first."], "structure_relaxed_by_PET_MAD": {"cell_angstrom": [[-0.109, 4.83, 0.0], [-20.619, 0.0, 0.0], [0.0, 0.0, 29.985]], "elements": ["O", "O", "O", "O", "O", "O", "O", "O", "In", "In", "In", "In", "Ta", "Ta", "Ta", "Ta", "O", "O", "O", "O", "O", "O", "O", "O", "O", "O", "O", "O", "O", "O", "O", "O", "Ta", "Ta", "Ta", "Ta", "In", "In", "In", "In", "O", "O", "O", "O", "O", "O", "O", "O", "O", "O", "O", "O", "O", "O", "O", "O", "In", "In", "In", "In", "Ta", "Ta", "Ta", "Ta", "O", "O", "O", "O", "O", "O", "O", "O", "O", "O", "O", "O", "O", "O", "O", "O", "Ta", "Ta", "Ta", "Ta", "In", "In", "In", "In", "O", "O", "O", "O", "O", "O", "O", "O", "Pt", "Pt", "Pt", "Pt", "Pt", "Pt", "Pt", "Pt", "Pt", "Pt", "Pt", "Pt", "Pt", "Pt", "Pt", "Pt", "Pt", "Pt", "Pt", "Pt", "Pt", "Pt", "Pt", "Pt", "Pt", "Pt", "Pt", "Pt", "Pt", "Pt", "Pt", "Pt", "Pt", "Pt", "Pt", "Pt", "Pt", "Pt", "Pt", "Pt", "Pt", "Pt", "Pt", "Pt", "Pt", "Pt", "Pt", "Pt", "Pt", "Pt", "Pt", "Pt", "Pt", "Pt", "Pt", "Pt"], "positions_angstrom": [[-2.293, 1.256, 5.5], [-7.448, 1.256, 5.5], [-12.603, 1.256, 5.5], [-17.758, 1.256, 5.5], [-0.39, 3.577, 5.501], [-5.544, 3.577, 5.501], [-10.699, 3.577, 5.501], [-15.854, 3.577, 5.501], [-3.864, 0.001, 6.025], [-9.018, 0.001, 6.025], [-14.173, 0.001, 6.025], [-19.328, 0.001, 6.025], [-1.342, 2.416, 6.626], [-6.496, 2.416, 6.626], [-11.651, 2.416, 6.626], [-16.806, 2.416, 6.626], [-4.913, 1.354, 7.151], [-10.067, 1.354, 7.151], [-15.222, 1.354, 7.151], [-20.377, 1.354, 7.151], [-2.926, 3.478, 7.151], [-8.081, 3.478, 7.151], [-13.236, 3.478, 7.151], [-18.39, 3.478, 7.151], [-0.385, 3.458, 8.292], [-5.54, 3.458, 8.292], [-10.695, 3.458, 8.292], [-15.85, 3.458, 8.292], [-2.3, 1.372, 8.292], [-7.455, 1.372, 8.292], [-12.61, 1.372, 8.292], [-17.764, 1.372, 8.292], [-3.92, 2.414, 8.741], [-9.075, 2.414, 8.741], [-14.23, 2.414, 8.741], [-19.385, 2.414, 8.741], [-1.398, 4.83, 9.555], [-6.553, 4.83, 9.555], [-11.708, 4.83, 9.555], [-16.863, 4.83, 9.555], [-3.17, 3.668, 9.925], [-8.324, 3.668, 9.925], [-13.479, 3.668, 9.925], [-18.634, 3.668, 9.925], [-4.672, 1.162, 9.925], [-9.827, 1.162, 9.925], [-14.982, 1.162, 9.925], [-20.136, 1.162, 9.925], [-2.112, 1.164, 11.248], [-7.241, 1.166, 11.31], [-12.397, 1.159, 11.333], [-17.562, 1.156, 11.327], [-0.581, 3.668, 11.25], [-5.748, 3.672, 11.333], [-10.914, 3.663, 11.335], [-16.066, 3.66, 11.315], [-3.98, 4.839, 11.611], [-9.133, 4.828, 11.625], [-14.281, 4.82, 11.626], [-19.435, 4.816, 11.608], [-1.346, 2.415, 12.429], [-6.491, 2.398, 12.515], [-11.657, 2.411, 12.539], [-16.818, 2.423, 12.514], [-4.844, 1.369, 12.936], [-10.001, 1.369, 12.929], [-15.186, 1.358, 12.907], [-20.345, 1.353, 12.871], [-2.971, 3.474, 12.885], [-8.127, 3.457, 12.913], [-13.314, 3.444, 12.935], [-18.466, 3.454, 12.933], [-0.438, 3.471, 14.004], [-5.527, 3.46, 14.175], [-10.715, 3.453, 14.155], [-15.934, 3.449, 14.122], [-2.259, 1.345, 13.997], [-7.382, 1.354, 14.11], [-12.601, 1.349, 14.149], [-17.784, 1.351, 14.161], [-3.865, 2.442, 14.459], [-9.039, 2.424, 14.476], [-14.278, 2.375, 14.479], [-19.444, 2.377, 14.449], [-1.301, -0.004, 15.258], [-6.328, 0.058, 15.457], [-11.606, -0.012, 15.459], [-16.888, -0.074, 15.458], [-2.971, 3.515, 15.738], [-8.193, 3.578, 15.714], [-13.56, 3.605, 15.723], [-18.914, 3.646, 15.743], [-4.386, 1.148, 15.738], [-9.746, 1.181, 15.716], [-15.113, 1.204, 15.709], [-20.311, 1.276, 15.709], [-9.637, 6.043, 17.805], [-8.162, 3.582, 17.813], [-12.44, 6.03, 17.832], [-10.988, 3.621, 17.837], [-15.273, 6.072, 17.812], [-13.802, 3.623, 17.807], [-18.122, 6.03, 17.874], [-16.677, 3.623, 17.868], [-21.234, 5.925, 17.741], [-19.532, 3.621, 17.812], [-24.586, 6.073, 17.816], [-22.71, 3.417, 17.769], [-27.387, 6.012, 17.856], [-25.922, 3.636, 17.876], [-9.497, 2.792, 20.051], [-8.135, 5.209, 20.047], [-12.421, 2.813, 20.079], [-11.007, 5.229, 20.086], [-15.293, 2.795, 20.048], [-13.933, 5.214, 20.048], [-18.28, 2.811, 20.087], [-16.823, 5.231, 20.089], [-21.253, 2.874, 19.921], [-19.824, 5.234, 20.035], [-24.218, 2.815, 20.027], [-22.767, 5.292, 19.869], [-27.226, 2.807, 20.079], [-25.755, 5.225, 20.096], [-9.519, 4.454, 22.219], [-7.992, 2.039, 22.219], [-12.465, 4.454, 22.219], [-10.937, 2.039, 22.219], [-15.41, 4.454, 22.219], [-13.883, 2.039, 22.219], [-18.356, 4.454, 22.219], [-16.829, 2.039, 22.219], [-21.302, 4.454, 22.219], [-19.774, 2.039, 22.219], [-24.247, 4.454, 22.219], [-22.72, 2.039, 22.219], [-27.193, 4.454, 22.219], [-25.665, 2.039, 22.219], [-9.556, 6.064, 24.485], [-8.028, 3.649, 24.485], [-12.501, 6.064, 24.485], [-10.974, 3.649, 24.485], [-15.447, 6.064, 24.485], [-13.919, 3.649, 24.485], [-18.393, 6.064, 24.485], [-16.865, 3.649, 24.485], [-21.338, 6.064, 24.485], [-19.811, 3.649, 24.485], [-24.284, 6.064, 24.485], [-22.756, 3.649, 24.485], [-27.229, 6.064, 24.485], [-25.702, 3.649, 24.485]]}, "structure_relaxed_by_DFT": {"cell_angstrom": [[-0.109, 4.83, 0.0], [-20.619, 0.0, 0.0], [0.0, 0.0, 29.985]], "elements": ["O", "O", "O", "O", "O", "O", "O", "O", "In", "In", "In", "In", "Ta", "Ta", "Ta", "Ta", "O", "O", "O", "O", "O", "O", "O", "O", "O", "O", "O", "O", "O", "O", "O", "O", "Ta", "Ta", "Ta", "Ta", "In", "In", "In", "In", "O", "O", "O", "O", "O", "O", "O", "O", "O", "O", "O", "O", "O", "O", "O", "O", "In", "In", "In", "In", "Ta", "Ta", "Ta", "Ta", "O", "O", "O", "O", "O", "O", "O", "O", "O", "O", "O", "O", "O", "O", "O", "O", "Ta", "Ta", "Ta", "Ta", "In", "In", "In", "In", "O", "O", "O", "O", "O", "O", "O", "O", "Pt", "Pt", "Pt", "Pt", "Pt", "Pt", "Pt", "Pt", "Pt", "Pt", "Pt", "Pt", "Pt", "Pt", "Pt", "Pt", "Pt", "Pt", "Pt", "Pt", "Pt", "Pt", "Pt", "Pt", "Pt", "Pt", "Pt", "Pt", "Pt", "Pt", "Pt", "Pt", "Pt", "Pt", "Pt", "Pt", "Pt", "Pt", "Pt", "Pt", "Pt", "Pt", "Pt", "Pt", "Pt", "Pt", "Pt", "Pt", "Pt", "Pt", "Pt", "Pt", "Pt", "Pt", "Pt", "Pt"], "positions_angstrom": [[-2.293, 1.256, 5.5], [-7.448, 1.256, 5.5], [-12.603, 1.256, 5.5], [-17.758, 1.256, 5.5], [-0.39, 3.577, 5.501], [-5.544, 3.577, 5.501], [-10.699, 3.577, 5.501], [-15.854, 3.577, 5.501], [-3.864, 0.001, 6.025], [-9.018, 0.001, 6.025], [-14.173, 0.001, 6.025], [-19.328, 0.001, 6.025], [-1.342, 2.416, 6.626], [-6.496, 2.416, 6.626], [-11.651, 2.416, 6.626], [-16.806, 2.416, 6.626], [-4.913, 1.354, 7.151], [-10.067, 1.354, 7.151], [-15.222, 1.354, 7.151], [-20.377, 1.354, 7.151], [-2.926, 3.478, 7.151], [-8.081, 3.478, 7.151], [-13.236, 3.478, 7.151], [-18.39, 3.478, 7.151], [-0.385, 3.458, 8.292], [-5.54, 3.458, 8.292], [-10.695, 3.458, 8.292], [-15.85, 3.458, 8.292], [-2.3, 1.372, 8.292], [-7.455, 1.372, 8.292], [-12.61, 1.372, 8.292], [-17.764, 1.372, 8.292], [-3.92, 2.414, 8.741], [-9.075, 2.414, 8.741], [-14.23, 2.414, 8.741], [-19.385, 2.414, 8.741], [-1.398, 4.83, 9.555], [-6.553, 4.83, 9.555], [-11.708, 4.83, 9.555], [-16.863, 4.83, 9.555], [-3.17, 3.668, 9.925], [-8.324, 3.668, 9.925], [-13.479, 3.668, 9.925], [-18.634, 3.668, 9.925], [-4.672, 1.162, 9.925], [-9.827, 1.162, 9.925], [-14.982, 1.162, 9.925], [-20.136, 1.162, 9.925], [-2.113, 1.167, 11.231], [-7.24, 1.165, 11.294], [-12.397, 1.16, 11.313], [-17.564, 1.16, 11.304], [-0.577, 3.663, 11.233], [-5.744, 3.666, 11.308], [-10.912, 3.66, 11.317], [-16.066, 3.659, 11.298], [-3.979, 4.836, 11.62], [-9.132, 4.825, 11.633], [-14.282, 4.821, 11.634], [-19.434, 4.817, 11.62], [-1.343, 2.413, 12.421], [-6.484, 2.397, 12.505], [-11.656, 2.409, 12.53], [-16.823, 2.424, 12.506], [-4.838, 1.376, 12.912], [-10.002, 1.371, 12.91], [-15.19, 1.363, 12.89], [-20.352, 1.35, 12.866], [-2.956, 3.476, 12.878], [-8.119, 3.449, 12.892], [-13.308, 3.44, 12.917], [-18.463, 3.448, 12.915], [-0.432, 3.474, 13.988], [-5.521, 3.469, 14.141], [-10.715, 3.455, 14.135], [-15.938, 3.45, 14.114], [-2.255, 1.346, 13.983], [-7.371, 1.352, 14.099], [-12.597, 1.343, 14.127], [-17.785, 1.342, 14.132], [-3.865, 2.44, 14.455], [-9.036, 2.419, 14.467], [-14.277, 2.374, 14.47], [-19.441, 2.372, 14.453], [-1.293, -0.007, 15.249], [-6.319, 0.048, 15.465], [-11.606, -0.014, 15.464], [-16.896, -0.066, 15.47], [-2.973, 3.519, 15.726], [-8.2, 3.596, 15.669], [-13.57, 3.615, 15.686], [-18.908, 3.664, 15.698], [-4.393, 1.128, 15.678], [-9.734, 1.162, 15.673], [-15.102, 1.185, 15.671], [-20.295, 1.284, 15.713], [-9.628, 6.04, 17.772], [-8.164, 3.59, 17.773], [-12.428, 6.024, 17.837], [-10.982, 3.612, 17.837], [-15.262, 6.052, 17.776], [-13.805, 3.61, 17.781], [-18.114, 6.034, 17.882], [-16.667, 3.602, 17.878], [-21.357, 5.793, 17.71], [-19.524, 3.648, 17.799], [-24.592, 6.083, 17.794], [-22.676, 3.301, 17.727], [-27.391, 6.03, 17.864], [-25.924, 3.647, 17.881], [-9.491, 2.798, 20.007], [-8.137, 5.214, 20.016], [-12.424, 2.818, 20.031], [-11.005, 5.236, 20.041], [-15.286, 2.795, 20.012], [-13.935, 5.219, 20.016], [-18.299, 2.843, 20.038], [-16.818, 5.243, 20.04], [-21.254, 2.828, 19.886], [-19.841, 5.258, 19.993], [-24.219, 2.849, 19.982], [-22.784, 5.244, 19.851], [-27.239, 2.827, 20.031], [-25.762, 5.269, 20.056], [-9.53, 4.49, 22.145], [-8.003, 2.075, 22.145], [-12.476, 4.49, 22.145], [-10.948, 2.075, 22.145], [-15.422, 4.49, 22.145], [-13.894, 2.075, 22.145], [-18.367, 4.49, 22.145], [-16.84, 2.075, 22.145], [-21.313, 4.49, 22.145], [-19.785, 2.075, 22.145], [-24.258, 4.49, 22.145], [-22.731, 2.075, 22.145], [-27.204, 4.49, 22.145], [-25.677, 2.075, 22.145], [-9.567, 6.1, 24.412], [-8.039, 3.685, 24.412], [-12.512, 6.1, 24.412], [-10.985, 3.685, 24.412], [-15.458, 6.1, 24.412], [-13.931, 3.685, 24.412], [-18.404, 6.1, 24.412], [-16.876, 3.685, 24.412], [-21.349, 6.1, 24.412], [-19.822, 3.685, 24.412], [-24.295, 6.1, 24.412], [-22.768, 3.685, 24.412], [-27.241, 6.1, 24.412], [-25.713, 3.685, 24.412]]}, "run_times": ["search of a film's placings with PET-MAD (152 atoms): 225 s on 16 vCPUs (AMD EPYC).", "r²SCAN+rVV10 relaxation of a slab, 5 runs (56 to 152 atoms): 72 to 710 s each on 16 vCPUs (AMD EPYC).", "r²SCAN+rVV10 levels of a slab (152 atoms): 251 s on 16 vCPUs (Intel Xeon)."]}